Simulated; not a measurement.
{"property": "hyperfine couplings of a paramagnetic defect, as ESR and ENDOR would see them", "host": "zinc-blende GaP", "formula": "GaP", "defect": "O on a site of P next to a vacancy of Ga", "symbol": "O_P–v_Ga", "charge": 0, "spin_S": "1", "method": "Every coupling is calculated by DFT, and not measured, in the plane-wave PAW program VASP 6.6.1 (a patched build), with the tensors as in Szász, Hornos, Marsman and Gali (Phys. Rev. B 88, 075202). Each is under its method's name: the screened hybrid HSE06; DD-PBE0, an unscreened hybrid with a share of 1/ε∞ = 0.107 of exact exchange (with ε∞ from r²SCAN in our DFT code); the meta-GGA r²SCAN; or the GGA PBEsol. With less exact exchange a trapped carrier tends to spread further. The cell has 216 sites, on r²SCAN's lattice from our DFT code, with one mean-value k-point, a cutoff of 400 eV and the PAW files Ga_GW, O and P_GW. The starting structure and the spin came from an earlier search over sites, shapes and spins, in r²SCAN and HSE06 in our DFT code. HSE06 relaxed it at that spin, aiming at forces under 0.05 eV/Å. Each method was then made self-consistent at that one structure and spin, from HSE06's orbitals. To show the one k-point's error, which is probably smaller in the hybrids, PBEsol was also run on a 2×2×2 Monkhorst–Pack mesh. The contact term includes VASP's perturbative term for the core's polarisation at O, which VASP finds with a GGA's potential in every method. It leaves out the frozen core's polarisation at Ga and P. No quadrupole coupling is given for Ga, as the field gradient there depends too much on the PAW file or on spin–orbit coupling. The calculation is scalar-relativistic, with no spin–orbit coupling, and so has no g shift and no orbital term. It has no vibrations either. Nuclear spins, moments and abundances are from EasySpin's table, after Stone (IAEA INDC(NDS)-0658 and 0650).", "lab_check": "For nuclei other than transition-metal guests' own, the method passed its check against 73 measured couplings of 45 centres: HSE06's median error in a coupling's size was 7%, with 65 within 30%. DD-PBE0's was 7%, r²SCAN's 10% and PBEsol's 19%. HSE06's median error in 16 measured quadrupole couplings' sizes was 8%, and 58 of 71 centres had the point group of their source's model. Signs weren't checked, and many of the measured values were read from abstracts or from others' tables. Another 8 measured centres have no finished calculation.", "known_error": "In tests in HSE06 on a few centres, the largest coupling of the atom with the most spin changed by up to 7% in a cell twice as large (5 centres, in SiC, AlN, Si₃N₄ and HfO₂), by up to 3% with a higher cutoff and finer grids (9 centres), and by under 1% when relaxed further (10). In the first two of those tests, weaker couplings changed by up to 11% and 6%. All of those were at the Γ point. For five more centres in smaller cells of InGaZnO₄, In₂O₃ and ZnO, three of them at a mean-value point, the higher cutoff and finer grids changed none by over 4%. In narrower gaps the spin reaches further, and the errors are larger: for Se⁺ in Si, in PBEsol, 512 sites on a mesh changed the nearest Si's coupling by about 20%, and a weaker one by over a factor of two. Each PAW file was tested on a few small radicals or free ions, against all-electron X2C in PySCF in the same functional, with the coupling's operator by our own code. Each isotope below has VASP's error in a for the worst test with s-like spin, and for the worst with pure p or d spin, whose a comes from polarisation alone, where there was such a test. Those errors are percentages of the all-electron HSE06 value, and a positive one lies on the side away from zero. With p or d spin, much of r²SCAN's and PBEsol's difference from HSE06 in a is this error in the core's treatment, so b and the atoms' spins compare the functionals more fairly. The field gradients weren't tested in that way. Quadrupole couplings of B, Zn, Ga, Ge and In may be somewhat off. Searching 61 defects again, with three times the random moves, found a lower state at 7 of their 183 stable charges (4%).", "definitions": "Couplings are for H = S·A·I, with the state's whole spin S, and include the sign of the isotope's magnetic moment. The isotropic part a is the contact term. The axial part b is half of the dipolar principal value of largest size, so an axial tensor has a + 2b along its axis and a − b across it. At g = 2, 28.0 MHz splits a line by 1 mT. Vzz is the electric field gradient's principal value of largest size, and η is |Vxx − Vyy|/|Vzz|. In the methods other than HSE06, b and Vzz are from the principal values whose axes lie nearest to HSE06's. An atom's spin is the net spin, in electrons, of all the space that is nearer to it than to any other atom, so a vacancy's is shared among its neighbours. The parts by angular momentum are those within its PAW sphere, which misses much of a diffuse orbital and can take in some of a neighbour's. Places are in Å from the defect's middle. They and the axes are in the Cartesian frame of the primitive cell below. A small v is a vacancy.", "structure_in_HSE06": {"in_words": "One O lies 0.54 Å from a 4-fold site of P, with 3 Ga at 1.99 Å. A 4-fold site of Ga is empty, 2.90 Å from the O.", "atoms_as_element_x_y_z_spin": ["O -0.84 0.84 -0.84 0.00", "Ga -1.80 -0.60 -1.80 0.00", "Ga -1.81 1.80 0.60 0.00", "Ga 0.60 1.80 -1.80 0.00", "P 2.16 0.40 2.15 0.46", "P 2.16 -2.16 -0.40 0.46", "P -0.40 -2.16 2.16 0.46"]}, "spin_on_all_atoms_by_element": {"HSE06": {"Ga": 0.17, "O": 0.0, "P": 1.83}, "DD-PBE0": {"Ga": 0.19, "O": 0.0, "P": 1.8}, "r²SCAN": {"Ga": 0.16, "O": 0.0, "P": 1.84}, "PBEsol": {"Ga": 0.24, "O": 0.0, "P": 1.76}, "PBEsol on the mesh": {"Ga": 0.26, "O": 0.0, "P": 1.74}}, "isotopes": {"¹⁷O": {"I": "5/2", "γ/2π_MHz/T": -5.774, "Q_barn": -0.0256, "natural_abundance_percent": 0.038, "tests_on_radicals": {"with s-like spin": {"all_electron_a_in_HSE06_MHz": -275, "VASP's_error_percent": {"HSE06": 3, "r²SCAN": 15, "PBEsol": 6}}, "with pure p spin": {"all_electron_a_in_HSE06_MHz": -58.8, "VASP's_error_percent": {"HSE06": 5, "r²SCAN": 69, "PBEsol": 19}}, "VASP's_error_in_b_in_HSE06_percent": 2}}, "³¹P": {"I": "1/2", "γ/2π_MHz/T": 17.251, "natural_abundance_percent": 100.0, "tests_on_radicals": {"with s-like spin": {"all_electron_a_in_HSE06_MHz": 1159, "VASP's_error_percent": {"HSE06": 2, "r²SCAN": -4, "PBEsol": 3}}, "with pure p spin": {"all_electron_a_in_HSE06_MHz": 131, "VASP's_error_percent": {"HSE06": 14, "r²SCAN": -21, "PBEsol": 31}}, "VASP's_error_in_b_in_HSE06_percent": -1}}, "⁶⁹Ga": {"I": "3/2", "γ/2π_MHz/T": 10.248, "Q_barn": 0.171, "natural_abundance_percent": 60.108, "tests_on_radicals": {"with s-like spin": {"all_electron_a_in_HSE06_MHz": 1783, "VASP's_error_percent": {"HSE06": 1, "r²SCAN": -4, "PBEsol": 1}}, "with pure p spin": {"all_electron_a_in_HSE06_MHz": -310, "VASP's_error_percent": {"HSE06": 6, "r²SCAN": 39, "PBEsol": 2}}, "VASP's_error_in_b_in_HSE06_percent": 3}}}, "about_the_shells": "No symmetry was imposed on the runs. The approximate point group has those of the crystal's operations that keep the nearby atoms within 0.07 Å (0.2 Å in a flexible network, if its bonds match), and the main spins and their couplings within 15%, in HSE06 or on a mesh if one was run. Spins and tensors are averaged over it, since the supercell and its k-point often have less symmetry than the defect. Where they split like nuclei by more than that, the group found is too low. A shell is the nuclei of one element that lie about as far from the defect's middle and whose principal values match within about 5% of the largest, by symmetry or by chance. Its values are their mean, and its place, neighbours and axis are those of one of them. Only the defect's own atoms, those with the most spin and the most strongly coupled are given, and none that lies nearly as close to the defect's image in the next cell. The values are for one frozen structure, whose spin can be gathered on fewer atoms than ESR finds. A real centre that hops or tunnels between like distortions shows their average, and one on another of the host's sites may differ.", "approximate_point_group": "C3v", "shells": [{"nucleus": "¹⁷O", "count": 1, "role": "the defect's own", "place_Å": "-0.84 0.84 -0.84", "from_the_nearest_atom_with_the_most_spin_Å": 4.25, "neighbours": "3 Ga at 1.99 Å", "spin_on_each_atom": {"HSE06": 0.002, "DD-PBE0": 0.003, "r²SCAN": 0.003, "PBEsol": 0.004, "PBEsol on the mesh": 0.004}, "spin_in_its_sphere_in_HSE06": {"p": 0.001}, "isotropic_a_MHz": {"HSE06": 0.85, "DD-PBE0": 0.71, "r²SCAN": 0.64, "PBEsol": 0.56, "PBEsol on the mesh": 0.23}, "core's_part_of_a_in_HSE06_MHz": 0.13, "axial_b_MHz": {"HSE06": 0.01, "DD-PBE0": 0.02, "r²SCAN": 0.03, "PBEsol": 0.05, "PBEsol on the mesh": 0.04}, "principal_values_in_HSE06_MHz": [0.87, 0.84, 0.84], "quadrupole_coupling_eQVzz/h_MHz": {"HSE06": 7.42, "DD-PBE0": 7.26, "r²SCAN": 7.19, "PBEsol": 7.06, "PBEsol on the mesh": 7.15}, "η_in_HSE06": 0.0}, {"nucleus": "³¹P", "count": 3, "role": "the one with the most spin in HSE06", "place_Å": "2.16 -2.16 -0.40", "neighbours": "3 Ga at 2.34 to 2.36 Å", "spin_on_each_atom": {"HSE06": 0.464, "DD-PBE0": 0.428, "r²SCAN": 0.436, "PBEsol": 0.368, "PBEsol on the mesh": 0.377}, "spin_in_its_sphere_in_HSE06": {"s": 0.028, "p": 0.247}, "isotropic_a_MHz": {"HSE06": 250, "DD-PBE0": 214, "r²SCAN": 263, "PBEsol": 197, "PBEsol on the mesh": 205}, "axial_b_MHz": {"HSE06": 77.5, "DD-PBE0": 70.6, "r²SCAN": 70.9, "PBEsol": 58.7, "PBEsol on the mesh": 60.3}, "principal_values_in_HSE06_MHz": [405, 174, 170], "axis_of_b_in_HSE06": "-0.55 0.55 0.63"}, {"nucleus": "³¹P", "count": 6, "place_Å": "4.89 -2.19 -3.22", "from_the_nearest_atom_with_the_most_spin_Å": 3.93, "neighbours": "4 Ga at 2.36 to 2.39 Å", "spin_on_each_atom": {"HSE06": 0.038, "DD-PBE0": 0.04, "r²SCAN": 0.041, "PBEsol": 0.042, "PBEsol on the mesh": 0.039}, "spin_in_its_sphere_in_HSE06": {"s": 0.002, "p": 0.024}, "isotropic_a_MHz": {"HSE06": 13.7, "DD-PBE0": 12.1, "r²SCAN": 18.0, "PBEsol": 12.7, "PBEsol on the mesh": 15.2}, "axial_b_MHz": {"HSE06": 7.87, "DD-PBE0": 8.22, "r²SCAN": 8.19, "PBEsol": 8.13, "PBEsol on the mesh": 7.49}, "principal_values_in_HSE06_MHz": [29.5, 6.0, 5.67], "axis_of_b_in_HSE06": "-0.64 0.35 0.68"}, {"nucleus": "⁶⁹Ga", "count": 3, "place_Å": "3.55 -3.55 0.86", "from_the_nearest_atom_with_the_most_spin_Å": 2.34, "neighbours": "4 P at 2.34 to 2.37 Å", "spin_on_each_atom": {"HSE06": 0.005, "DD-PBE0": 0.007, "r²SCAN": 0.004, "PBEsol": 0.009, "PBEsol on the mesh": 0.009}, "spin_in_its_sphere_in_HSE06": {"s": -0.003, "p": -0.003, "d": 0.007}, "isotropic_a_MHz": {"HSE06": -23.4, "DD-PBE0": -19.2, "r²SCAN": -21.3, "PBEsol": -13.5, "PBEsol on the mesh": -12.9}, "axial_b_MHz": {"HSE06": 0.84, "DD-PBE0": 0.91, "r²SCAN": 0.7, "PBEsol": 0.91, "PBEsol on the mesh": 0.94}, "principal_values_in_HSE06_MHz": [-24.9, -23.6, -21.7], "axis_of_b_in_HSE06": "0.66 -0.66 0.35"}, {"nucleus": "³¹P", "count": 3, "place_Å": "4.92 0.52 4.92", "from_the_nearest_atom_with_the_most_spin_Å": 3.91, "neighbours": "4 Ga at 2.36 to 2.37 Å", "spin_on_each_atom": {"HSE06": 0.031, "DD-PBE0": 0.034, "r²SCAN": 0.034, "PBEsol": 0.036, "PBEsol on the mesh": 0.036}, "spin_in_its_sphere_in_HSE06": {"s": 0.001, "p": 0.019}, "isotropic_a_MHz": {"HSE06": 10.7, "DD-PBE0": 9.75, "r²SCAN": 14.3, "PBEsol": 10.7, "PBEsol on the mesh": 12.3}, "axial_b_MHz": {"HSE06": 6.39, "DD-PBE0": 6.88, "r²SCAN": 6.85, "PBEsol": 7.1, "PBEsol on the mesh": 7.09}, "principal_values_in_HSE06_MHz": [23.5, 4.43, 4.19], "axis_of_b_in_HSE06": "0.63 0.45 0.63"}, {"nucleus": "⁶⁹Ga", "count": 6, "place_Å": "3.51 1.82 0.85", "from_the_nearest_atom_with_the_most_spin_Å": 2.36, "neighbours": "4 P at 2.36 to 2.39 Å", "spin_on_each_atom": {"HSE06": 0.02, "DD-PBE0": 0.021, "r²SCAN": 0.018, "PBEsol": 0.022, "PBEsol on the mesh": 0.023}, "spin_in_its_sphere_in_HSE06": {"s": -0.001, "p": 0.01, "d": 0.009}, "isotropic_a_MHz": {"PBEsol": -0.53, "PBEsol on the mesh": 3.09}, "axial_b_MHz": {"HSE06": 3.37, "DD-PBE0": 3.34, "r²SCAN": 3.11, "PBEsol": 3.19, "PBEsol on the mesh": 3.12}, "principal_values_in_HSE06_MHz": [-13.2, -11.8, -2.41], "axis_of_b_in_HSE06": "0.56 0.59 -0.58"}, {"nucleus": "⁶⁹Ga", "count": 3, "place_Å": "3.56 4.60 3.56", "from_the_nearest_atom_with_the_most_spin_Å": 4.65, "neighbours": "4 P at 2.36 to 2.37 Å", "spin_on_each_atom": {"HSE06": -0.001, "DD-PBE0": -0.001, "r²SCAN": -0.001, "PBEsol": 0.0, "PBEsol on the mesh": 0.0}, "spin_in_its_sphere_in_HSE06": {"s": -0.001, "p": -0.002, "d": 0.001}, "isotropic_a_MHz": {"HSE06": -4.89, "DD-PBE0": -4.77, "r²SCAN": -5.49, "PBEsol": -4.43, "PBEsol on the mesh": -4.1}, "axial_b_MHz": {"HSE06": -0.13, "DD-PBE0": -0.13, "r²SCAN": -0.19, "PBEsol": -0.12, "PBEsol on the mesh": -0.12}, "principal_values_in_HSE06_MHz": [-5.15, -4.85, -4.68], "axis_of_b_in_HSE06": "-0.71 0.00 0.71"}, {"nucleus": "⁶⁹Ga", "count": 6, "place_Å": "3.55 -6.28 -1.88", "from_the_nearest_atom_with_the_most_spin_Å": 4.6, "neighbours": "4 P at 2.36 to 2.37 Å", "spin_on_each_atom": {"HSE06": -0.001, "DD-PBE0": -0.001, "r²SCAN": -0.001, "PBEsol": 0.0, "PBEsol on the mesh": 0.0}, "spin_in_its_sphere_in_HSE06": {"s": -0.001, "p": -0.002, "d": 0.001}, "isotropic_a_MHz": {"HSE06": -4.37, "DD-PBE0": -4.37, "r²SCAN": -4.99, "PBEsol": -4.18, "PBEsol on the mesh": -3.97}, "axial_b_MHz": {"HSE06": -0.12, "DD-PBE0": -0.12, "r²SCAN": -0.18, "PBEsol": -0.13, "PBEsol on the mesh": -0.12}, "principal_values_in_HSE06_MHz": [-4.61, -4.34, -4.17], "axis_of_b_in_HSE06": "0.70 -0.05 0.71"}], "zero_field_splitting": {"about": "It's for H = D(Sz² − S(S+1)/3) + E(Sx² − Sy²), and has only the electrons' magnetic dipole interaction, in one spin-polarised determinant. That leaves out spin–orbit coupling, which matters beside heavier atoms, or where two spins share one atom or a diatomic. It isn't corrected for spin contamination, which can change it by tens of per cent. A D or an E under about 150 MHz can be wholly the supercell's, and where E is near D/3, D's sign means little. Unless symmetry makes it zero, a small E beside a large D is rough, and is given only as a bound. It missed its check against 8 measured centres in diamond, SiC and h-BN: HSE06's median error in D's size was 42%, with 6 too large, and PBEsol's was 23%.", "D_MHz": {"HSE06": 804, "DD-PBE0": 764, "r²SCAN": 758, "PBEsol": 715}, "size_of_E_MHz": {"HSE06": 0, "DD-PBE0": 0, "r²SCAN": 0, "PBEsol": 0}, "axis_in_HSE06": "0.58 -0.58 0.58"}, "agreement_between_methods": {"about": "Each is against HSE06. The overlap is 1 − Σ|s − s′|/Σ(|s| + |s′|) over all atoms, and is 1 where their spins are the same. The counts and the mean are over the shells above that have a principal value of 5 MHz or more in HSE06, and the mean is of the changes' sizes, in the principal value whose axis lies nearest to that of HSE06's largest.", "DD-PBE0": {"overlap_of_the_atoms'_spins": 0.95, "shells_with_the_same_sign_of_a": "6 of 6", "same_strongest_shell": true, "mean_change_in_the_largest_principal_value_percent": 10}, "r²SCAN": {"overlap_of_the_atoms'_spins": 0.95, "shells_with_the_same_sign_of_a": "6 of 6", "same_strongest_shell": true, "mean_change_in_the_largest_principal_value_percent": 12}, "PBEsol": {"overlap_of_the_atoms'_spins": 0.86, "shells_with_the_same_sign_of_a": "6 of 6", "same_strongest_shell": true, "mean_change_in_the_largest_principal_value_percent": 25}}, "host_crystal": {"space_group": "F-43m", "primitive_cell_Å": ["2.7260 -2.7260 0.0000", "-2.7260 0.0000 -2.7260", "2.7260 2.7260 0.0000"], "supercell_matrix": [[-3, -6, -3], [-3, 0, 3], [-3, 0, -3]], "nearest_image_Å": 16.4}, "run_times": ["a rough start in PBEsol or PBEsol+U, an HSE06 relaxation, and the couplings in HSE06 and then in the three other methods, and in PBEsol on a mesh, in VASP (215 atoms): 14,670 s on 32 vCPUs (AMD EPYC)."]}